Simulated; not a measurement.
{"formula": "CaPd2Sn", "space_group": "P6_3/mmc", "property": "electric field gradients and quadrupole couplings", "method": {"name": "r²SCAN", "program": "our DFT code", "known_error": "In our tests on 74 crystals, 83 quadrupole couplings of various elements lay typically 10% from the measured ones, and within 25% four times in five, though small ones can be far off."}, "notes": ["The gradients are for atoms at rest. Vzz is the tensor's principal value of largest size. A coupling is the size of eQVzz/h, for the isotope's tabulated quadrupole moment Q (Stone, IAEA, INDC(NDS)-0833, 2021).", "Spin–orbit coupling is left out, which can move the gradients at and beside Sn. In our tests it moved some heavy elements' by next to nothing, and Bi's in Bi₂Se₃ by over half.", "The gradient at Pd is what is left of large parts that cancel. In our repeats of gradients over 0.3 × 10²¹ V/m² that passed our other checks, our DFT code's and VASP's sizes differed by over a quarter at 3 of 36 sites of Pd and 12 of 55 of Pt."], "caution": "Some of these results are doubtful; see the notes after them.", "values": {"sites": {"Ca": {"Vzz_1e21_V_per_m2": -2.19, "asymmetry": 0.0, "Vzz_axis": "along c (towards a neighbouring Pd)", "isotope": "43Ca", "quadrupole_coupling_size_MHz": 2.16, "highest_NQR_line_MHz": 0.464}, "Pd": {"Vzz_1e21_V_per_m2": 3.48, "asymmetry": 0.0, "isotope": "105Pd", "quadrupole_coupling_size_MHz": 55.5, "highest_NQR_line_MHz": 16.7}, "Sn": {"Vzz_1e21_V_per_m2": 19.5, "asymmetry": 0.0}}}, "structure": {"cell": {"a": 4.569, "c": 9.181}, "sites": [["Ca", "2c", "1/3", "2/3", 0.25], ["Pd", "4f", "1/3", "2/3", 0.5727], ["Sn", "2a", 0, 0, 0]], "relaxed_in": "r²SCAN", "starting_structure": "a calculated one from the Open Quantum Materials Database"}, "ground_state": {"method": "r²SCAN", "program": "our DFT code", "energy_above_hull_meV_per_atom": 19, "magnetic_order": "none"}, "notes_on_the_results": {"notes": ["At Pd and Sn, a coarser mesh of k-points may change the gradient by up to a quarter, or by 0.04 × 10²¹ V/m² where it is small.", "The remaining notes are on the crystal's structure and ground state.", "The crystal lies 19 meV per atom above another structure of this formula, one built by analogy with a form of EuPd₂Ge, in space group Pna2_1."]}, "run_times": {"this_property": ["Our DFT code, r²SCAN single point with electric field gradients (8 atoms, 2,916 k-points): 12 s on 16 vCPUs (AMD EPYC).", "Our DFT code, r²SCAN single point with electric field gradients (8 atoms, 1,372 k-points): 18 s on 4 vCPUs (AMD EPYC).", "Together these used 4.4 vCPU-minutes."]}}